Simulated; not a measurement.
{"series": "Ions by the loss of Me from SiMe2(OEt)ₙ, in the gas", "what_changes": "the number of OEt ligands, n", "about": "These values are gathered from the members' own records, and the series may have further members that aren't given here. A pair of members is compared in the methods that have both. The methods disagree on it if two put it in opposite orders, each by more than any stated margin, and it's otherwise too close to tell if one is within that margin. Signs are counted likewise. A percentage is null where the mean size is within the margin. Agreement between methods doesn't show that they're right.", "quantities": [{"quantity": "the threshold at 0 K of dissociative attachment, with the electron on what is lost, in eV", "methods_and_checks": ["A threshold is the least energy that an electron has to bring for the parts at rest, with no barrier or resonance calculated, and a negative one means that the step gives out energy. Single points in PySCF, in a triple-zeta basis with diffuse functions (quadruple zeta for CCSD(T)), on ωB97X-D3(BJ) structures, with a shared spin–orbit shift and, unless the value is vertical, zero-point energy. A member may never have been made. Each ion has the lowest form that any start reached. Other isomers weren't searched for, and may lie lower. Thresholds of attachment aren't checked against measurements."], "members": [{"member": "e⁻ + SiMe2 → SiMe + CH3⁻", "ωB97M-V": 3.17, "PBE0-D3(BJ)": 3.13, "r²SCAN-D4": 3.04, "B2GP-PLYP-D3(BJ)": 3.11, "CCSD(T)": 3.08}, {"member": "e⁻ + SiMe2(OEt) → SiMe(OEt) + CH3⁻", "ωB97M-V": 2.02, "PBE0-D3(BJ)": 2.4, "r²SCAN-D4": 2.42, "B2GP-PLYP-D3(BJ)": 2.23, "CCSD(T)": 2.1}, {"member": "e⁻ + SiMe2(OEt)2 → SiMe(OEt)2 + CH3⁻", "ωB97M-V": 4.1, "PBE0-D3(BJ)": 3.97, "r²SCAN-D4": 3.86, "B2GP-PLYP-D3(BJ)": 4.02, "CCSD(T)": 4.02}], "agreement": {"margin": 0.05, "all methods": {"on_each_member's_sign": {"agree": 3, "disagree": 0}, "on_each_pair's_order": {"agree": 3, "disagree": 0}}, "PBE0-D3(BJ) against ωB97M-V": {"on_each_member's_sign": {"agree": 3, "disagree": 0}, "on_each_pair's_order": {"agree": 3, "disagree": 0}, "mean_difference": 0.07, "mean_absolute_difference_as_percent_of_the_mean_size": 5.9, "mean_absolute_difference_in_changes_between_members_as_percent_of_their_mean_size": 24.5}, "r²SCAN-D4 against ωB97M-V": {"on_each_member's_sign": {"agree": 3, "disagree": 0}, "on_each_pair's_order": {"agree": 3, "disagree": 0}, "mean_difference": 0.01, "mean_absolute_difference_as_percent_of_the_mean_size": 8.3, "mean_absolute_difference_in_changes_between_members_as_percent_of_their_mean_size": 30.8}, "B2GP-PLYP-D3(BJ) against ωB97M-V": {"on_each_member's_sign": {"agree": 3, "disagree": 0}, "on_each_pair's_order": {"agree": 3, "disagree": 0}, "mean_difference": 0.0233, "mean_absolute_difference_as_percent_of_the_mean_size": 3.8, "mean_absolute_difference_in_changes_between_members_as_percent_of_their_mean_size": 13.9}, "CCSD(T) against ωB97M-V": {"on_each_member's_sign": {"agree": 3, "disagree": 0}, "on_each_pair's_order": {"agree": 3, "disagree": 0}, "mean_difference": -0.03, "mean_absolute_difference_as_percent_of_the_mean_size": 2.7, "mean_absolute_difference_in_changes_between_members_as_percent_of_their_mean_size": 8.2}}}, {"quantity": "the threshold at 0 K of dissociative ionisation, in eV", "methods_and_checks": ["A threshold is the least energy that an electron has to bring for the parts at rest, with no barrier or resonance calculated, and a negative one means that the step gives out energy. Single points in PySCF, in a triple-zeta basis with diffuse functions (quadruple zeta for CCSD(T)), on ωB97X-D3(BJ) structures, with a shared spin–orbit shift and, unless the value is vertical, zero-point energy. A member may never have been made. Each ion has the lowest form that any start reached. Other isomers weren't searched for, and may lie lower. The check that follows covers only the members that are marked as within it. On 16 measured thresholds of dissociative ionisation (of halomethanes, three hydrides and three carbonyls), ωB97M-V is off by a mean of 0.25 eV (2.1%), which passes the limit of 3% that was set beforehand, as do its trends."], "members": [{"member": "e⁻ + SiMe2 → SiMe⁺ + CH3 + 2 e⁻", "ωB97M-V": 10.01, "PBE0-D3(BJ)": 10.15, "r²SCAN-D4": 10.08, "B2GP-PLYP-D3(BJ)": 10.01, "CCSD(T)": 10.15}, {"member": "e⁻ + SiMe2(OEt) → SiMe(OEt)⁺ + CH3 + 2 e⁻", "ωB97M-V": 9.91, "PBE0-D3(BJ)": 9.98, "r²SCAN-D4": 9.83, "B2GP-PLYP-D3(BJ)": 9.88, "CCSD(T)": 10.04}, {"member": "e⁻ + SiMe2(OEt)2 → SiMe(OEt)2⁺ + CH3 + 2 e⁻", "ωB97M-V": 9.77, "PBE0-D3(BJ)": 9.72, "r²SCAN-D4": 9.59, "B2GP-PLYP-D3(BJ)": 9.65, "CCSD(T)": 9.83}], "agreement": {"margin": 0.05, "all methods": {"on_each_member's_sign": {"agree": 3, "disagree": 0}, "on_each_pair's_order": {"agree": 3, "disagree": 0}}, "PBE0-D3(BJ) against ωB97M-V": {"on_each_member's_sign": {"agree": 3, "disagree": 0}, "on_each_pair's_order": {"agree": 3, "disagree": 0}, "mean_difference": 0.0533, "mean_absolute_difference_as_percent_of_the_mean_size": 0.9, "mean_absolute_difference_in_changes_between_members_as_percent_of_their_mean_size": 79.2}, "r²SCAN-D4 against ωB97M-V": {"on_each_member's_sign": {"agree": 3, "disagree": 0}, "on_each_pair's_order": {"agree": 3, "disagree": 0}, "mean_difference": -0.0633, "mean_absolute_difference_as_percent_of_the_mean_size": 1.1, "mean_absolute_difference_in_changes_between_members_as_percent_of_their_mean_size": 104.2}, "B2GP-PLYP-D3(BJ) against ωB97M-V": {"on_each_member's_sign": {"agree": 3, "disagree": 0}, "on_each_pair's_order": {"agree": 3, "disagree": 0}, "mean_difference": -0.05, "mean_absolute_difference_as_percent_of_the_mean_size": 0.5, "mean_absolute_difference_in_changes_between_members_as_percent_of_their_mean_size": 50.0}, "CCSD(T) against ωB97M-V": {"on_each_member's_sign": {"agree": 3, "disagree": 0}, "on_each_pair's_order": {"agree": 3, "disagree": 0}, "mean_difference": 0.11, "mean_absolute_difference_as_percent_of_the_mean_size": 1.1, "mean_absolute_difference_in_changes_between_members_as_percent_of_their_mean_size": 33.3}}}, {"quantity": "the threshold at 0 K of dissociative attachment, with the electron on what remains, in eV", "methods_and_checks": ["A threshold is the least energy that an electron has to bring for the parts at rest, with no barrier or resonance calculated, and a negative one means that the step gives out energy. Single points in PySCF, in a triple-zeta basis with diffuse functions (quadruple zeta for CCSD(T)), on ωB97X-D3(BJ) structures, with a shared spin–orbit shift and, unless the value is vertical, zero-point energy. A member may never have been made. Each ion has the lowest form that any start reached. Other isomers weren't searched for, and may lie lower. Thresholds of attachment aren't checked against measurements."], "members": [{"member": "e⁻ + SiMe2 → SiMe⁻ + CH3", "ωB97M-V": 2.52, "PBE0-D3(BJ)": 2.16, "r²SCAN-D4": 1.91, "B2GP-PLYP-D3(BJ)": 2.31, "CCSD(T)": 2.3}, {"member": "e⁻ + SiMe2(OEt) → SiMe(OEt)⁻ + CH3", "ωB97M-V": 2.09, "PBE0-D3(BJ)": 2.11, "r²SCAN-D4": 2.0, "B2GP-PLYP-D3(BJ)": 2.13, "CCSD(T)": 2.06}, {"member": "e⁻ + SiMe2(OEt)2 → SiMe(OEt)2⁻ + CH3", "ωB97M-V": 2.88, "PBE0-D3(BJ)": 2.87, "r²SCAN-D4": 2.75, "B2GP-PLYP-D3(BJ)": 2.91, "CCSD(T)": 2.86}], "agreement": {"margin": 0.05, "all methods": {"on_each_member's_sign": {"agree": 3, "disagree": 0}, "on_each_pair's_order": {"agree": 2, "disagree": 1}}, "PBE0-D3(BJ) against ωB97M-V": {"on_each_member's_sign": {"agree": 3, "disagree": 0}, "on_each_pair's_order": {"agree": 2, "disagree": 0, "too_close_to_tell": 1}, "mean_difference": -0.117, "mean_absolute_difference_as_percent_of_the_mean_size": 5.2, "mean_absolute_difference_in_changes_between_members_as_percent_of_their_mean_size": 48.1}, "r²SCAN-D4 against ωB97M-V": {"on_each_member's_sign": {"agree": 3, "disagree": 0}, "on_each_pair's_order": {"agree": 2, "disagree": 1}, "mean_difference": -0.277, "mean_absolute_difference_as_percent_of_the_mean_size": 11.1, "mean_absolute_difference_in_changes_between_members_as_percent_of_their_mean_size": 65.8}, "B2GP-PLYP-D3(BJ) against ωB97M-V": {"on_each_member's_sign": {"agree": 3, "disagree": 0}, "on_each_pair's_order": {"agree": 3, "disagree": 0}, "mean_difference": -0.0467, "mean_absolute_difference_as_percent_of_the_mean_size": 3.7, "mean_absolute_difference_in_changes_between_members_as_percent_of_their_mean_size": 31.6}, "CCSD(T) against ωB97M-V": {"on_each_member's_sign": {"agree": 3, "disagree": 0}, "on_each_pair's_order": {"agree": 3, "disagree": 0}, "mean_difference": -0.09, "mean_absolute_difference_as_percent_of_the_mean_size": 3.6, "mean_absolute_difference_in_changes_between_members_as_percent_of_their_mean_size": 25.3}}}]}